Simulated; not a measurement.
{"formula": "Zr4As3", "space_group": "I-43d", "property": "optical response and colour of a metal", "method": {"name": "r²SCAN", "program": "dft", "known_error": "In our tests on 21 metals, its reflectance near 633 nm missed the measured one by 4 percentage points in the median, but by 19 to 28 in copper, TiN and AuAl₂, and in an earlier test by 38 in VN."}, "notes": ["The spectrum is that of independent particles, without local fields or spin–orbit coupling. The free electrons' damping isn't calculated, but taken as 0.1 eV. The transitions between bands are smeared by 0.1 eV, and their lifetimes, which would smooth peaks and dips, are left out.", "A reflectance is a flat surface's at normal incidence, and the colour is that of its mirror reflection in daylight. They and ε are means over polarisations. The film is free-standing and has that mean ε, and the sunlight is AM1.5G. The sphere is far smaller than the wavelength, and a value for a range is a mean over photon energy. The dip is the lowest clear local minimum from 390 to 750 nm, and its place is only rough.", "The lowest plasmon is taken as the first energy at which ε₁ rises through zero with an ε₂ under 2, or under 5 if that zero is sharp. The strongest peak of energy loss can lie far higher. Over 8 eV ε₁ often grazes zero, so the plasmon can be many eV wide, and another zero could have counted. Its energy hasn't been tested against measurement."], "structure": {"cell": {"a": 8.162}, "sites": [["Zr", "16c", 0.0693, 0.0693, 0.0693], ["As", "12a", 0.375, 0, 0.25]], "relaxed_in": "r²SCAN", "starting_structure": "a calculated one, made by putting other elements into a structure from the Materials Project or the Crystallography Open Database and relaxing it with the learned potential PET-OMat"}, "values": {"unscreened_plasma_energy_of_free_electrons_eV": 3.0, "lowest_plasmon_eV": 18.63, "interband_onset_eV": null, "reflectance_percent": {"450 nm": 39, "550 nm": 51, "633 nm": 55, "650 nm": 56}, "permittivity_at_633_nm": {"ε1": -2.9, "ε2": 18}, "dip_in_reflectance": {"wavelength_nm": 420, "reflectance_percent": 36}, "interband_ε2": {"0.5 eV": 35, "0.75 eV": 36, "1 eV": 43, "1.25 eV": 37, "1.5 eV": 28, "2 eV": 17, "3 eV": 9.7, "5 eV": 11}, "plasmonic_quality_−ε1/ε2_at_633_nm": 0.17, "colour_CIELAB": {"L*": 76, "a*": 1, "b*": 12, "C*": 12}, "sunlight_absorbed_by_an_opaque_piece_percent": 45, "daylight_through_a_10_nm_film_percent": 31, "absorption_of_a_small_sphere_in_water_um2_per_um3": {"400 to 700 nm": 18, "700 to 1350 nm": 4.6}, "mean_interband_ε2_from_800_to_2500_nm": 36}, "ground_state": {"method": "r²SCAN", "program": "dft", "energy_above_hull_meV_per_atom": 62, "magnetic_order": "none"}, "notes_on_the_results": {"notes": ["The mean ε₁ first rises through zero at 0.61 eV, but with an ε₂ of 33 that is too damped to count as a plasmon. The lowest zero that is sharp, or has little loss, is the plasmon at 18.63 eV.", "Up to 8 eV, the mean ε₂ of the transitions between bands has local peaks of 43 at 1.0 eV and 13 at 4.4 eV. It is already over 1 at 0.3 eV, the lowest energy that is looked at, so no onset is given. A clear window, in which it stays under 1 just above the plasmon, is looked for only where the plasmon lies under 5 eV.", "Between 0.5 and 5 eV, a small sphere of it in water absorbs with its most prominent peak at 2.80 eV, where its cross-section for each volume is 22 μm² per μm³ and ε is 2.4 + 10i. By 5 eV that cross-section has risen further, to 44. The sphere's plasmon needs ε₁ near −3.5 and a small ε₂."]}, "run_times": {"this_property": ["r²SCAN single point with independent-particle optics (14 atoms, 6×6×6 k-mesh, 215 bands, k·p interpolation between the k-points): 1.9 min on 4 vCPUs (Intel Xeon)."]}}